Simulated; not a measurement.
{"formula": "Ba3MnTa4O15", "space_group": "P4/mbm", "property": "Bader charges", "method": {"name": "r²SCAN+U (U = 1.7 eV on Mn), with Bader's analysis of the density", "program": "our DFT code", "known_error": "In our tests on over 100 crystals, our DFT code's and VASP's mean charges of an element differed by 0.01 e in the median, and by about 0.3 e at most, in perchlorates, where our DFT code's match a calculation with all the electrons."}, "notes": ["Sites are numbered by element in the order of the structure's list, and are given only where an element's atoms differ by 0.05 e or more.", "A Bader charge is not an oxidation state: in a salt it's usually smaller, and in an alloy it also counts how the atoms share the space.", "Our own script averages the atoms' charges, and gives any maximum of the density on a bond between two like atoms of a non-metal or metalloid to those atoms.", "The values leave out spin–orbit coupling.", "The remaining notes are on the crystal's structure and ground state.", "In our tests on oxides, the gap in r²SCAN with a U missed measured ones by 0.5 eV on average, and was about as often too wide as too narrow.", "r²SCAN+U can choose the wrong magnetic order, or give one to a crystal that really has none."], "values": {"mean_charges_e": {"Ba": 1.63, "Mn": 2.06, "Ta": 3.04, "O": -1.27}, "charges_of_unlike_sites_e": {"Ba1": 1.57, "Ba2": 1.65, "O1": -1.13, "O2": -1.31, "O3": -1.3, "O4": -1.21, "O5": -1.33}, "mean_basin_volumes_Å3": {"Ba": 22.1, "Mn": 6.7, "Ta": 9.0, "O": 13.3}}, "structure": {"cell": {"a": 12.502, "c": 3.948}, "sites": [["Ba", "2a", 0, 0, 0], ["Ba", "4g", 0.1599, 0.6599, 0], ["Mn", "2c", 0, 0.5, 0.5], ["Ta", "8j", 0.0736, 0.2184, 0.5], ["O", "2d", 0, 0.5, 0], ["O", "4h", 0.2808, 0.7808, 0.5], ["O", "8i", 0.0763, 0.2081, 0], ["O", "8j", 0.004, 0.6506, 0.5], ["O", "8j", 0.0683, 0.8569, 0.5]], "relaxed_in": "r²SCAN+U (U = 1.7 eV on Mn)", "starting_structure": "a calculated one from the Open Quantum Materials Database"}, "ground_state": {"method": "r²SCAN+U", "program": "our DFT code", "energy_above_hull_meV_per_atom": 24, "magnetic_order": "antiferromagnetic"}, "run_times": {"this_property": ["Our DFT code, r²SCAN+U single point with Bader charges (92 atoms, 45 k-points, spin-polarised): 3.9 min on 16 vCPUs (Intel Xeon)."]}}